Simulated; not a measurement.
{"fragment": "MoO2Br2", "formula": "MoO2Br2", "covered_by": "Br*, 10 in the cell, or 7.4 a nm²", "face": "Mo₃Si(110)", "about": "Part of a network of reactions for the thermal atomic layer deposition of Mo3Si on itself. The slab was cut from the crystal at rev-vdW-DF2's lattice (a = 4.891 Å), and is 6.7 Å thick, with its lowest 44% of atoms held and Si outermost. In rev-vdW-DF2 it had the lowest surface energy of 15 endings of 5 low-index faces that aren't polar, each in its smallest cell, at chemical potentials midway between those of the film's equilibria with its two neighbouring solids. In rev-vdW-DF2's tests of this slab with Cl, CO and an adatom, a finer k-mesh than the energies' moved an energy of adsorption by up to 0.008 eV (0.5%), a wider cell (where the site was the same) by 0.005 eV (0.3%), and more held layers by 0.05 eV (3.1%), where the percentages are of those energies' mean size.", "method": "Plane-wave PAW DFT in our DFT code. rev-vdW-DF2 made the structures and vibrations, from starts that learned potentials proposed, and r²SCAN+rVV10, optB88-vdW and RPBE are single points on those structures. optB88-vdW is close kin to rev-vdW-DF2, so their agreement shows little. RPBE has no dispersion, so it binds large fragments too weakly, to the slab and to each other. A star marks what is adsorbed. Energies are electronic, with no zero-point energy unless they say so. PET-MAD ran with D3 dispersion. The slab is Mo48Si24, with its lowest 32 atoms held, in a cell of 1.35 nm² by 27.5 Å, with a dipole correction. Its k-mesh is 2×2 shifted for structures and 3×3 shifted for energies, which are extrapolated from a Gaussian smearing of 0.2 eV. Each energy had a search for lower electronic states. rev-vdW-DF2's also tested for a magnet, and the other methods have spin only where it found one. In a bond or a structure the slab's atoms are marked (s) and the layer's (l), and z is from the slab's highest atom under the layer alone. Atoms count as bonded within 1.22 times the sum of their covalent radii plus 0.1 Å, and hollows of different stacking aren't told apart. Wavenumbers are with the slab held still, so by the reduced mass the stretch of a bond to one of its atoms is too low, by up to about half where that atom is much the lighter. The layer is held still too, so the stretch of a heavy atom's bond to one of its light atoms can be several times too low. The layer's copies are spectators, and whatever the equation names is added to them. Every structure has that same count, which stay whole on the slab but are arranged anew, and its energy is taken against the layer alone, as its own search arranged it, which needn't be the lowest way. What is added can squeeze the spectators into the rest of a small cell, which can cost more than on a wide face at this coverage. Only a metal atom that is added, bare or in a complex, may bond to spectators, and not if one of its ligands is their like. Any other bond to one counts as another species, and so as another step. Whether such a layer would form, or last at a process's temperature, isn't tested here.", "the_layer_alone_in_rev-vdW-DF2": {"copies_by_their_bonds": {"Br to 1 Mo and 1 Si": 6, "Br to 1 Mo": 2, "Br to 1 Si": 2}}, "known_errors": ["Against 9 binding energies of H, O and small molecules on Ru, Rh and Ir, derived from measurements, the mean absolute error was 0.33 eV (29% of the mean size) in rev-vdW-DF2, 0.49 (43%) in r²SCAN+rVV10, 0.33 (29%) in optB88-vdW and 0.29 (25%) in RPBE. In rev-vdW-DF2, all of them were too strong. RPBE's error is mostly that of NH₃ and two alkanes, which it binds too weakly or not at all. In rev-vdW-DF2, 7 differences between them of over 0.2 eV (0.61 on average) were 25% off, and 100% had the right sign. So rev-vdW-DF2 missed our pass mark (0.2 eV and 25%, with differences under 50% off and 85% right in sign). Trends between faces are barely tested. No measured case had a halogen, a precursor or a large ligand, or was on Mo or a compound.", "In all 26 whole reactions that were checked against tabulated enthalpies (of metal halides, carbonyls and RuO₄), all four methods put the way from the gaseous precursor to the film too far uphill, by a mean 1.6 to 1.9 eV a molecule (47% to 57% of the mean size). Their spread doesn't show this error, and how it's shared among the steps is unknown.", "That check is of clean faces. Among spectators only two values were checked, water's binding among O on Ru and CO's barrier to burning among O on Rh (with 0.44 of a layer, against the measured 0.5), and the mean absolute error was 0.18 eV (20% of the mean size) in rev-vdW-DF2, 0.33 (37%) in r²SCAN+rVV10, 0.18 (21%) in optB88-vdW and 0.27 (30%) in RPBE. These are too few for a pass.", "A lower arrangement may exist. A fragment that is no step's reactant has seldom had such a start.", "Of 161 random states and tops on covered faces, a search twice as long from another seed found one lower by over 0.1 eV for 29 (18%), by 1.12 eV at most, and only a higher one for 25. It found one for 1 of the 2 that had none.", "In 14 random cases with no spin in the narrower cells, VASP's r²SCAN+rVV10 gave the saddles' heights over their two ends within 0.008 eV of this program's on average (1.0% of their mean size), and 0.04 eV at worst."], "search": "The learned potential PET-MAD relaxed 56 starts, and then 48 changes to the lowest. The starts brought the free molecule down onto the layer or into a hole in it, or took its poses from the clean face, so a lower form may lie behind a barrier. Some were set aside, as it bonded to a spectator (7 starts); a spectator rose out of contact with the slab (1 start). Another learned potential relaxed the lowest again. DFT relaxed 5 of the proposed structures.", "reaction": "MoO2Br2(g) → MoO2Br2*", "its_energy_eV": {"covered": {"rev-vdW-DF2": -0.36, "r²SCAN+rVV10": -0.44, "optB88-vdW": -0.5, "RPBE": 0.2, "range": "0.70 eV, 187% of their mean size (0.14 eV without RPBE)", "signs": "differ, but only by RPBE's"}, "clean": {"rev-vdW-DF2": -3.38, "r²SCAN+rVV10": -3.62, "optB88-vdW": -3.34, "RPBE": -1.33}}, "rise_from_the_clean_face_eV": {"rev-vdW-DF2": 3.02, "r²SCAN+rVV10": 3.18, "optB88-vdW": 2.84, "RPBE": 1.53, "range": "1.65 eV, 62% of their mean size (0.34 eV without RPBE)", "signs": "agree"}, "in_rev-vdW-DF2": {"bonded": "it lies clear of the slab", "bonded_on_the_clean_face": "Mo to 3 Mo and 3 Si; Br to 1 Mo (×2); O to 1 Mo and 1 Si (×2)", "bonds_to_the_slab_Å": "none, and the nearest contact is 4.72 Å", "own_bonds_Å": {"Mo1–Br2": 2.41, "Mo1–Br3": 2.4, "Mo1–O4": 1.69, "Mo1–O5": 1.69}, "bader_charge_e": -0.01, "bader_charges_e": {"Mo1": 2.2, "Br2": -0.39, "Br3": -0.37, "O4": -0.74, "O5": -0.71}, "work_function_eV": {"the_layer_alone": 5.41, "with_it": 5.55}, "wavenumbers_cm-1": "8 13 15 26 31 37 76 145 185 202 253 344 367 963 990", "to_the_nearest_spectators_Å": ["O4–Br(l) 3.47", "Mo1–Br(l) 3.81", "O4–Br(l) 3.83"], "structure_Å": "Mo1 0.00 0.00 5.34; Br2 2.28 -0.16 4.58; Br3 -1.11 -2.13 5.46; O4 -0.86 1.04 4.32; O5 -0.01 0.70 6.87; Br(l) -3.08 0.80 1.66; Br(l) -0.02 -1.60 1.88; Br(l) -1.99 4.08 2.27"}, "notes": ["MoO2Br2* is bound differently on the clean face (Mo to 3 Mo and 3 Si; Br to 1 Mo (×2); O to 1 Mo and 1 Si (×2)), so the two faces' values are of unlike states."], "doubts": ["Some of these results are doubtful; see the notes after them."], "notes_on_the_results": {"doubts": ["On PET-MAD 17 of 112 starts of MoO2Br2* on the clean face broke up, so it may split as it lands. Its state is only the lowest that stayed whole."]}, "run_times": ["a search for a fragment's layers with the learned potential PET-MAD (92 atoms): 2,892 s on 16 vCPUs (AMD EPYC).", "anneals by molecular dynamics, and relaxations with a learned potential, and not DFT (82 atoms): 86 s on one shared H100.", "relaxations with a learned potential, and not DFT, 2 runs (82 to 87 atoms): 1 to 2 s each on one shared H100.", "rev-vdW-DF2 relaxation of a slab in our DFT code, 9 runs (82 to 87 atoms): 75 to 568 s each on 16 vCPUs (AMD EPYC, Intel Xeon).", "rev-vdW-DF2 single point on a slab in our DFT code, with a search for lower electronic states, 4 runs (82 to 87 atoms): 53 to 367 s each on 16 vCPUs (AMD EPYC, Intel Xeon).", "a search for a fragment's poses with the learned potential PET-MAD (77 atoms): 1,383 s on 16 vCPUs (AMD EPYC).", "a search for a fragment's poses among spectators with the learned potential PET-MAD (87 atoms): 541 s on 16 vCPUs (AMD EPYC).", "r²SCAN+rVV10 single point on a slab in our DFT code, with a search for lower electronic states, 2 runs (82 to 87 atoms): 157 to 467 s each on 16 vCPUs (AMD EPYC, Intel Xeon).", "optB88-vdW single point on a slab in our DFT code, with a search for lower electronic states, 2 runs (82 to 87 atoms): 165 to 193 s each on 16 vCPUs (Intel Xeon).", "RPBE single point on a slab in our DFT code, with a search for lower electronic states, 2 runs (82 to 87 atoms): 39 to 117 s each on 16 vCPUs (AMD EPYC).", "rev-vdW-DF2 force constants of an adsorbate by finite differences in our DFT code (87 atoms): 473 s on 16 vCPUs (AMD EPYC)."]}